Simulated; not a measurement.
{"formula": "CaLa3Ga2", "space_group": "Pmc2_1", "property": "magnetic ground state among collinear orders", "method": {"name": "r²SCAN", "program": "dft", "known_error": "On metals with no moment on V to Ni or in an f shell in our tests, it told rightly whether a magnet has a net moment or is an antiferromagnet in 4 of 7, gave moments to 7 of 18 that have no magnetic order, and made weak magnets' moments several times too large. Its competing phases and elements may have used any of our builds. Put on one zero, their energies agreed within 0.13 meV per atom in nine of ten, but about one magnetic run in fifty ended in another state."}, "notes": ["The moments are spins alone, and a site's is that within a sphere whose radius is about 0.4 of its atom's shortest bond.", "A label such as La1 counts that element's sites, in the structure's order.", "The polarisation is averaged over about 0.1 eV."], "caution": "Some of these results are doubtful; see the notes after them.", "values": {"magnetic_order": "ferromagnetic", "kind_of_order_is_decided_in_this_method": true, "net_moment_μB_per_formula_unit": 0.71, "magnetisation_T": 0.047, "site_moments_μB": {"La1": 0.09, "La2": 0.06, "La3": 0.19, "Ga1": -0.03}, "spin_polarisation_at_fermi_level_percent": 33, "list_of_orders": [{"order": "parallel spins", "energy_meV_per_magnetic_atom": 0}, {"order": "no moments", "energy_meV_per_magnetic_atom": 8.6}]}, "structure": {"cell": {"a": 5.294, "b": 9.611, "c": 6.943}, "sites": [["Ca", "2a", 0, 0.0421, 0], ["La", "2a", 0, 0.3282, 0.3025], ["La", "2b", 0.5, 0.1671, 0.7175], ["La", "2b", 0.5, 0.4503, 0.0163], ["Ga", "2a", 0, 0.3426, 0.7777], ["Ga", "2b", 0.5, 0.1531, 0.2462]], "relaxed_in": "r²SCAN", "starting_structure": "a calculated one from the Alexandria database"}, "ground_state": {"method": "r²SCAN", "program": "dft", "energy_above_hull_meV_per_atom": 27}, "notes_on_the_results": {"notes": ["By their coarse meshes of k-points, the list's energies can be several meV off.", "DFT often gives a metal weak moments that the real one lacks, so this one's may not be real.", "This is the lowest state found from 11 collinear starts. The list's distances and energies, per magnetic atom, are from rougher runs with fewer k-points, on the structure relaxed from parallel spins. With the full k-points, and relaxed only where that promised a gain, the best other state lies 7.2 meV per magnetic atom higher. Most of the moment lies outside the spheres of the atoms that count as magnetic, so these energies aren't couplings between those atoms' spins. The atoms that count as magnetic here are 1/3 of the La."]}}